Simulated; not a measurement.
{"formula": "Zr2MnPd9", "space_group": "P4/mmm", "property": "magnetocrystalline anisotropy and orbital moments", "method": {"name": "r²SCAN with spin–orbit coupling, in the projected form, by second variation, summed by tetrahedra", "program": "dft", "known_error": "On 20 ferromagnetic metals in our tests, given their measured structures and orders, it had the measured easy direction for 16 and the anisotropy constant within a factor of two for 10, but another order can reverse its sign. r²SCAN has no unique form for spins that can tilt. On 60 random magnets with small cells, in the DFT code but with smearing, older PAW data and coarser k-meshes, the spin–orbit part in its multicollinear form, which we trust less, differed from the projected form's by a median of 21%, and had the other sign for 6. In the projected form, second variation came within 10% of self-consistent runs for 56 of the 58 of those that had both."}, "notes": ["The anisotropy is for 0 K, and includes the dipolar energy. We haven't tested the orbital moments against measurements.", "An element's sites are numbered as they come in the structure.", "The remaining notes are on the crystal's structure and ground state.", "r²SCAN can give a metal moments that are too large, or that the real one lacks, and can choose the wrong order."], "values": {"anisotropy_constant_MJ_per_m3": -0.11, "anisotropy_energy_meV_per_magnetic_atom": -0.13, "easy_plane_at_right_angles_to": "c", "direction_is_clear_of_the_k_point_error": true, "field_that_turns_it_out_of_the_plane_T": 1.0, "spin_magnetisation_T": 0.27, "orbital_moments_μB": {"spins along c": {"Zr": 0.003, "Mn": 0.014, "Pd1": -0.005, "Pd4": 0.004}, "spins along a": {"Zr": 0.002, "Mn": 0.013, "Pd1": -0.002, "Pd4": 0.002}}}, "structure": {"cell": {"a": 3.976, "c": 11.883}, "sites": [["Zr", "2g", 0, 0, 0.3268], ["Mn", "1a", 0, 0, 0], ["Pd", "1c", 0.5, 0.5, 0], ["Pd", "2e", 0, 0.5, 0.5], ["Pd", "2h", 0.5, 0.5, 0.3332], ["Pd", "4i", 0, 0.5, 0.1649]], "relaxed_in": "r²SCAN", "starting_structure": "a calculated one from the Alexandria database"}, "ground_state": {"method": "r²SCAN", "program": "dft", "energy_above_hull_meV_per_atom": 0, "magnetic_order": "ferromagnetic"}, "notes_on_the_results": {"notes": ["Spin–orbit coupling is added to the collinear state by second variation. In r²SCAN the spin moments within atomic spheres are Mn 4.26, Pd1 0.05, Pd4 0.05 μB.", "The spins lie in the plane at right angles to c. Along c they cost 0.128 meV per magnetic atom more, so K = −0.109 MJ/m³, to within about 0.014 from the k-points and how they are summed.", "In meV per magnetic atom, the energy along a less that along c is made of −0.031 from spin–orbit coupling in second variation with smearing, −0.018 from removing the smearing and −0.079 from the dipolar fields between the atoms (without a sample's shape). Half the change in each element's spin–orbit energy is Zr −0.003, Mn +0.039, Pd −0.066. That splits what two elements cause together equally between them, and would add up to the first part if second order were exact. The shares leave out what removing the smearing adds, so they are at best a rough guide to which element causes the anisotropy.", "Orbital moments are means over a site's atoms, projected on orthogonalised (Löwdin) atomic orbitals, in second variation, and positive where parallel to the atom's spin.", "As a magnet it has no easy axis, and so no magnetic hardness.", "The dipolar part is summed over the spin density of the run without spin–orbit coupling. It leaves out each atom's field on itself, taking an atom to be all the points that lie nearest to it.", "In its projected form, r²SCAN sees the spin density only along the direction that is being tested, so a tilt of the spins away from that direction has no exchange field.", "The finest k-mesh has 1,600 points. The directions' energies are summed on it by tetrahedra, which have no smearing but converge more slowly with the k-mesh. The density, the spin and orbital moments and the elements' shares have a Gaussian smearing of 0.1 eV. The PAW data and the cutoff, of 528 eV, are the defaults of the DFT code."]}, "run_times": {"this_property": ["r²SCAN single point (12 atoms, 200 k-points, spin-polarised): 41 s on 4 vCPUs (Intel Xeon).", "NumPy and SciPy, dipolar sum over the spin density: 11 s on 4 vCPUs (Intel Xeon).", "r²SCAN single point with force-theorem magnetic anisotropy, continued from the converged state (12 atoms, 200 k-points, 1,600-point k-mesh for the non-self-consistent bands, spin-polarised): 7.1 min on 4 vCPUs (Intel Xeon).", "Together these used 32 vCPU-minutes."]}}